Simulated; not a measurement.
{"formula": "BaLa2", "space_group": "I4/mmm", "property": "orbital make-up of the electronic states", "method": {"name": "r²SCAN, with Löwdin's projections of the states", "program": "our DFT code", "known_error": "In our tests on 61 crystals, our DFT code and VASP agreed within 0.05 eV on a centre and 1 point on a share nine times in ten, but another choice of orbitals often changes a share by 10 to 60% of itself, and typically moves a centre by 0.1 eV, or by 0.3 for an early metal's d and 0.7 for a metal's p."}, "notes": ["Our DFT code projects the states on free atoms' orbitals, made orthogonal by Löwdin's method, and our own script averages over energy, so counts and shares are approximate."], "caution": "The crystal's structure or ground state is in some doubt; see the notes after the results.", "structure": {"cell": {"a": 3.87, "c": 17.765}, "sites": [["Ba", "2a", 0, 0, 0], ["La", "4e", 0, 0, 0.3172]], "relaxed_in": "r²SCAN", "starting_structure": "a calculated one from the Alexandria database"}, "values": {"filled_shells": null, "shares_at_the_fermi_level_percent": null}, "ground_state": {"method": "r²SCAN", "program": "our DFT code", "energy_above_hull_meV_per_atom": 89, "magnetic_order": "ferromagnetic", "kind_of_order_is_decided_in_this_method": false}, "notes_on_the_results": {"notes": ["A run for this analysis departs from the ground state's: a moment differs by 0.20 μB. So one of the two isn't converged, or they are in different states. For that reason its figures, which follow, don't count as the crystal's values. Filled states per atom, of the shells that this analysis covers, with their centre, and in brackets their mean energies around the 10% and the 90% mark: Ba 5p, 5.9 electrons at −14.31 eV (−14.72 to −13.99); La 5d, 2.4 electrons at −0.70 eV (−1.32 to −0.16); La 4f, 0.1 electrons at −0.48 eV (−1.10 to −0.08). Energies are from the Fermi level, and states are counted down to −12 eV, or −17 for Ba 5p and La 5d. A shell may have gaps between its marks, and a little weight in a distant band can pull either one far out. The d shell of La is wide enough to take in part of its neighbours' states, so its count can be too high. The f shell of La is empty in the free atom, so what is counted in it is mixed in from other states, and depends much on the projection.", "A run for this analysis departs from the ground state's: a moment differs by 0.20 μB. So one of the two isn't converged, or they are in different states. For that reason its figures, which follow, don't count as the crystal's values. States at the Fermi level, per eV and per atom of each element: Ba 5d 0.677, La 5d 0.947 and La 4f 0.075. So the states there are 22% Ba 5d, 63% La 5d, 5% La 4f and 10% in other orbitals. The d shells of Ba and La are wide enough to take in part of their neighbours' states, so their shares can be too high. The f shell of La is empty in the free atom, so its share depends much on the projection. All the states, of both spins, per eV and atom: 1.008 at the Fermi level. Below it they average 1.376 over 0.3 eV and 1.596 over 1.5 eV, and above it 1.198 and 1.861. Within 1.5 eV of the Fermi level, and averaged over about 0.1 eV, that density is highest (2.46) at +1.20 eV. It is lowest (0.71) at the lower end of that range.", "The remaining notes are on the crystal's structure and ground state.", "The magnetic order is undecided, since a rougher run with opposed spins, which are slight within the atomic spheres, ended near or below parallel spins and wasn't followed up. DFT often gives a metal weak moments that the real one lacks, so this one's may not be real."]}, "run_times": {"this_property": ["Our DFT code, r²SCAN single point with density of states, 8 runs (3 atoms, 17×17×17 k-mesh for the density of states, spin-polarised): from 40 s (9×9×9 k-mesh) to 82 s (14×14×14 k-mesh) on 16 vCPUs (Intel Xeon), summing to 8.4 min.", "Of these, the runs added for the analysis of the shells (methods run: r²SCAN) used 69 vCPU-minutes.", "Of these, the runs added for the analysis of the Fermi level (methods run: r²SCAN) used 66 vCPU-minutes.", "A calculation may also rest on runs that weren't added for it."]}}